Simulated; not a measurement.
{"formula": "Rb2Li14Pd3O14", "space_group": "Immm", "property": "band gap", "method": {"name": "HSE06, without phonons or spin–orbit coupling, but for the values that name the coupling", "program": "dft", "known_error": "We have no test on such crystals, and in our tests on nine compounds of Pd, Pt or Ir without moments, none an oxide, fluoride or chloride, HSE06 missed the measured gap by 0.3 eV on average, either way."}, "notes": ["If this gap lies between the filled and the empty d levels of Pd, excitations within that shell can absorb light far below it.", "Coordinates of k are in the reciprocal axes of the conventional cell."], "values": {"band_gap_eV": 2.84, "gap_type": "indirect", "valence_top_at": "zone-boundary point k = (0.5, 0.5, 0.5)", "conduction_bottom_at": "zone-boundary point k = (0, 0.5, 0.5)", "least_direct_gap_eV": 2.95, "least_direct_gap_at": "zone-boundary point k = (0.5, 0.5, 0)", "band_gap_with_spin_orbit_eV": 2.84}, "structure": {"cell": {"a": 7.146, "b": 7.573, "c": 12.159}, "sites": [["Rb", "4e", 0.2603, 0, 0], ["Li", "4g", 0, 0.3335, 0], ["Li", "8l", 0, 0.3513, 0.2682], ["Li", "16o", 0.232, 0.339, 0.1366], ["Pd", "2c", 0.5, 0.5, 0], ["Pd", "4i", 0, 0, 0.2408], ["O", "4f", 0.2131, 0.5, 0], ["O", "8l", 0, 0.1762, 0.3749], ["O", "8l", 0, 0.2037, 0.1338], ["O", "8m", 0.2856, 0, 0.2438]], "relaxed_in": "r²SCAN", "starting_structure": "a guess, made by putting other elements into another crystal's structure, and relaxing or resizing it with learned potentials"}, "ground_state": {"method": "r²SCAN", "program": "dft", "energy_above_hull_meV_per_atom": 7, "band_gap_eV": 1.53, "magnetic_order": "none"}, "notes_on_the_results": {"notes": ["Spin–orbit coupling doesn't change the gap in r²SCAN on this structure, and so is taken not to change HSE06's."]}, "run_times": {"this_property": ["HSE06 single point with band energies (33 atoms, 32 k-points, bands at 4 k-points): 39 s on 16 vCPUs (Intel Xeon).", "r²SCAN+SOC single point with band energies (33 atoms, 32 k-points, with a search for the band edges over many further k-points): 21 s on 16 vCPUs (Intel Xeon).", "Together these used 16 vCPU-minutes.", "Of these, the runs added for a study of the band edges with spin–orbit coupling (methods run: r²SCAN+SOC) used 5.6 vCPU-minutes.", "A calculation may also rest on runs that weren't added for it."]}}